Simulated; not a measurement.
{"formula": "MgPd4Sn3", "space_group": "I4/mmm", "property": "Mössbauer parameters", "of": {"nucleus": "119Sn"}, "method": {"name": "r²SCAN", "program": "dft", "known_error": "In our tests its isomer shifts missed 27 measured ones by 0.12 mm/s on average, and its splittings were typically a quarter off, and too large for tin(II)."}, "notes": ["The parameters are for atoms at rest. Velocities are for the γ ray of 23.87 keV. The splitting has the sign of eQVzz, for the excited level's tabulated quadrupole moment Q of −132 mb (Stone, IAEA, INDC(NDS)-0833, 2021). A site's number counts its element's sites in the structure's order.", "The isomer shift is against CaSnO₃ or SnO₂, from the density at the nucleus by a straight line that is fitted to the measured shifts of 27 sites. How well it ranks similar crystals hasn't been tested.", "Spin–orbit coupling is left out, which can move the gradients at and beside Sn. In our tests it moved some heavy elements' by next to nothing, and Bi's in Bi₂Se₃ by over half."], "values": {"sites": {"Sn1": {"isomer_shift_mm_per_s": 1.5, "quadrupole_splitting_mm_per_s": -0.95, "Vzz_1e21_V_per_m2": 11.5, "asymmetry": 0, "Vzz_axis": "along c"}, "Sn2": {"isomer_shift_mm_per_s": 2.03, "quadrupole_splitting_mm_per_s": 0.51, "Vzz_1e21_V_per_m2": -6.15, "asymmetry": 0, "Vzz_axis": "along c"}}, "mean_isomer_shift_mm_per_s": 1.85}, "structure": {"cell": {"a": 4.626, "c": 13.143}, "sites": [["Mg", "2a", 0, 0, 0], ["Pd", "8g", 0, 0.5, 0.1187], ["Sn", "2b", 0, 0, 0.5], ["Sn", "4e", 0, 0, 0.2457]], "relaxed_in": "r²SCAN", "starting_structure": "a calculated one from the Alexandria database"}, "ground_state": {"method": "r²SCAN", "program": "dft", "energy_above_hull_meV_per_atom": 93, "magnetic_order": "none"}, "notes_on_the_results": {"notes": ["By Löwdin's projections, Sn1's valence shell holds 1.37 s and 3.00 p electrons, of which the p orbital along the axis of Vzz holds 0.82 electrons, and the two across it 1.09 each on average; Sn2's valence shell holds 1.47 s and 2.71 p electrons, of which the p orbital along the axis of Vzz holds 1.00 electrons, and the two across it 0.86 each on average. These counts move charge from anions to cations, so they compare only between sites with like neighbours, and to about 0.03 electron. In our tests such counts followed large changes of a gradient, but not always those of about 10%. In a few test crystals an s electron was worth about +3.6 mm/s of shift, and a p electron −0.4."]}, "run_times": {"this_property": ["r²SCAN single point with electric field gradients (8 atoms, 3,087 k-points): 12 s on 16 vCPUs (Intel Xeon).", "r²SCAN single point with electric field gradients (8 atoms, 1,600 k-points): 17 s on 4 vCPUs (AMD EPYC).", "r²SCAN single point (8 atoms, 800 k-points): 17 s on 4 vCPUs (AMD EPYC).", "Together these used 5.5 vCPU-minutes."]}}